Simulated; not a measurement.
{"formula": "SnGeS3", "space_group": "P2_1/c", "property": "relaxed structure and ground state", "method": {"name": "PBE+D3", "program": "dft", "in_general": "The crystal is relaxed with density functional theory in a plane-wave PAW code, using PBE+D3, with spin. That is PBE, a GGA functional, with the D3(BJ) correction for dispersion forces. DFT starts from a learned potential's guess (PET-MAD or PET-OMat) where that lies near the starting structure, and from the starting structure too where the guess goes far. A few collinear magnetic orders are tried wherever a moment survives, and the relaxation keeps the starting symmetry unless such an order lowers it. All this is at 0 K, for perfectly ordered crystals, without zero-point energy, spin–orbit coupling or a Hubbard U."}, "structure": {"cell": {"a": 7.184, "b": 10.019, "c": 6.871, "beta": 105.17}, "sites": [["Sn", "4e", 0.1303, 0.0858, 0.2693], ["Ge", "4e", 0.3229, 0.7054, 0.4999], ["S", "4e", 0.0515, 0.6787, 0.9254], ["S", "4e", 0.2254, 0.499, 0.4093], ["S", "4e", 0.4823, 0.2087, 0.6805]], "relaxed_in": "PBE+D3", "starting_structure": "a measured one from the Crystallography Open Database", "before_relaxation": {"space_group": "P2_1/c", "cell": {"a": 7.27, "b": 10.197, "c": 6.846, "beta": 105.34}, "sites": [["Sn", "4e", 0.1247, 0.0815, 0.2738], ["Ge", "4e", 0.3189, 0.7084, 0.4967], ["S", "4e", 0.0519, 0.6783, 0.9191], ["S", "4e", 0.2241, 0.5054, 0.4132], ["S", "4e", 0.4874, 0.2158, 0.6856]]}}, "values": {"volume_Å3_per_atom": 23.87, "density_g_per_cm3": 4.0, "formation_energy_eV_per_atom": -0.426, "band_gap_eV": 1.24, "least_direct_gap_eV": 1.52, "magnetic_order": "none"}, "measured": ["Measured at an unlisted temperature: a = 7.270 Å, b = 10.197 Å, c = 6.846 Å and β = 105.34° (Sejkora et al., European Journal of Mineralogy, 2001; COD 9005509). The relaxed volume is 2.5% smaller. In the measured cell, the relaxed fractional coordinates put every atom within 0.09 Å of its measured place."], "notes_on_the_results": {"notes": ["Relaxed SnGeS₃: space group P2_1/c, 20 atoms in the primitive cell, 23.87 Å³ per atom, 4.00 g/cm³", "Neighbours: Sn has 5 S at 2.67 to 2.97 Å [2 more S at 3.44 to 3.49 Å]. Ge has 4 S (1 at 2.21, 1 at 2.22 and 2 at 2.27 Å) [GeS₄ tetrahedron, angles 102 to 120°]. S1 has 1 Ge at 2.21 Å and 3 Sn (1 at 2.85, 1 at 2.90 and 1 at 2.97 Å). S2 has 1 Ge at 2.22 Å and 2 Sn at 2.67 and 2.86 Å. S3 has 2 Ge at 2.27 Å (103° apart). The shortest Sn–Ge distance is 3.51 Å and Ge–Ge 3.55 Å.", "The strongest bonds, judged by their lengths, form layers, and the shortest contact between those is S–S at 3.43 Å.", "DFT ends in this structure both from the starting structure and from a learned potential's guess.", "Formation energy: −0.426 eV per atom, from white Sn (space group I4_1/amd; PBE+D3 puts this form 49 meV per atom lower than grey Sn), Ge (space group Fd-3m) and orthorhombic S₈ (space group Fddd).", "Magnetism: no moments survive from a start with parallel spins.", "Band gap (PBE+D3): 1.24 eV, indirect, from the zone-boundary point k = (0.5, 0, 0) to Γ. The least direct gap is 1.52 eV, at a point near k = (0.26, 0, 0.04). Here k is in the reciprocal axes of the conventional cell."]}, "run_times": {"this_calculation": ["PBE+D3 single point, 2 runs (20 atoms, 20 k-points, spin-polarised): 16 to 17 s each on 4 vCPUs (AMD EPYC).", "PBE+D3 relaxation, 2 runs (20 atoms): 6 s (90 k-points, 2 steps) and 14 s (20 k-points, 11 steps) on 16 vCPUs (AMD EPYC).", "PBE+D3 relaxation, 2 runs (20 atoms, 12 k-points, 7 steps): 13 to 16 s each on 4 vCPUs (AMD EPYC).", "PBE+D3 single point with band energies (20 atoms, 20 k-points, bands at 78 k-points): 11 s on 16 vCPUs (AMD EPYC).", "PBE+D3 single point with band energies, 2 runs (20 atoms, 20 k-points): 9 s (bands at 10 k-points) and 13 s (bands at 30 k-points) on 4 vCPUs (AMD EPYC).", "s-dftd3, D3 dispersion energies at several volumes (20 atoms): 1 s on 4 vCPUs (AMD EPYC).", "Together these used 14 vCPU-minutes."]}}